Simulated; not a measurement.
{"formula": "ZrTi2Pd4As4", "space_group": "Pm", "property": "relaxed structure and formation energy", "method": {"name": "r²SCAN", "program": "dft", "known_error": "On compounds other than oxides and halides in our tests, it missed measured formation enthalpies by 0.06 eV per atom and volumes by 1.6% on average. Its competing phases and elements may have used any of our builds. Put on one zero, their energies agreed within 0.13 meV per atom in nine of ten, but about one magnetic run in fifty ended in another state."}, "notes": ["A learned potential took the relaxation's first steps, and DFT finished it. No distortion of lower symmetry was looked for, except any that an order of spins or orbitals brings, so the crystal may be unstable against one.", "The hull is built from a list of measured and predicted phases of these elements, in the same method. Most of those were relaxed by a learned potential and then loosely by DFT, which in a few left the potential's cell as it was.", "In our tests the cohesive energies of 22 transition metals missed by 0.4 eV per atom on average, and a compound carries its elements' errors in proportion.", "The states at the Fermi level are averaged over about 0.1 eV.", "A label such as Ti1 counts that element's sites, in the structure's order.", "Our list of phases has no other structure of this formula, so none was compared."], "structure": {"cell": {"a": 6.523, "b": 3.852, "c": 7.579, "beta": 90.54}, "sites": [["Zr", "1a", 0, 0, 0], ["Ti", "1a", 0.4941, 0, 0.1353], ["Ti", "1b", 0.5738, 0.5, 0.5072], ["Pd", "1a", 0.4066, 0, 0.7565], ["Pd", "1a", 0.8935, 0, 0.3797], ["Pd", "1b", 0.1875, 0.5, 0.2633], ["Pd", "1b", 0.677, 0.5, 0.8801], ["As", "1a", 0.3067, 0, 0.4421], ["As", "1a", 0.8062, 0, 0.6903], ["As", "1b", 0.2823, 0.5, 0.9422], ["As", "1b", 0.7684, 0.5, 0.1998]], "relaxed_in": "r²SCAN", "before_relaxation": {"source": "a calculated one from the Open Quantum Materials Database", "space_group": "Pm", "cell": {"a": 6.517, "b": 3.884, "c": 7.641, "beta": 90.52}, "sites": [["Zr", "1a", 0, 0, 0], ["Ti", "1a", 0.4939, 0, 0.1335], ["Ti", "1b", 0.5721, 0.5, 0.5039], ["Pd", "1a", 0.4034, 0, 0.7536], ["Pd", "1a", 0.8916, 0, 0.3786], ["Pd", "1b", 0.1874, 0.5, 0.2621], ["Pd", "1b", 0.6783, 0.5, 0.8767], ["As", "1a", 0.3048, 0, 0.4405], ["As", "1a", 0.8074, 0, 0.6888], ["As", "1b", 0.284, 0.5, 0.9408], ["As", "1b", 0.7677, 0.5, 0.1975]]}}, "values": {"formation_energy_eV_per_atom": -0.796, "energy_above_hull_meV_per_atom": 14, "cohesive_energy_eV_per_atom": 4.7, "band_gap_eV": 0.0, "states_at_fermi_level_per_eV_per_atom": 0.17, "unenhanced_sommerfeld_coefficient_mJ_per_K2_per_mol_of_atoms": 0.41, "density_g_per_cm3": 7.96, "volume_Å3_per_atom": 17.31, "magnetic_order": "none", "dimensions_of_bonding": 3, "is_polar": true, "nearest_neighbours_Å": {"Pd–As": 2.43, "Ti–As": 2.64, "Zr–As": 2.66}, "neighbours": {"Zr": "5 As (1 at 2.66, 2 at 2.70 and 2 at 2.89 Å), 6 Pd at 2.97 to 3.25 Å and 2 Ti at 3.37 and 3.46 Å", "Ti1": "5 As (1 at 2.64, 2 at 2.67 and 2 at 2.78 Å), 6 Pd at 2.92 to 3.18 Å, 2 Zr at 3.37 and 3.46 Å and 2 Ti at 3.45 Å", "Ti2": "5 As (2 at 2.64, 1 at 2.66 and 2 at 2.81 Å), 6 Pd at 2.90 to 3.11 Å and 2 Ti at 3.45 Å", "Pd1 and Pd2": "4 As at 2.43 to 2.73 Å, 2 Pd at 2.77 to 2.86 Å, 3 Ti at 2.92 to 3.18 Å and 1 Zr at 2.97 to 3.25 Å [PdAs₄ tetrahedron, uneven bonds, angles 94 to 117°]", "Pd3 and Pd4": "4 As at 2.48 to 2.77 Å, 2 Pd at 2.77 to 2.86 Å, 3 Ti at 2.90 to 3.11 Å and 2 Zr at 2.99 to 3.02 Å", "As1": "4 Pd (1 at 2.46, 2 at 2.48 and 1 at 2.73 Å) and 3 Ti at 2.64 Å", "As2": "4 Pd (1 at 2.43, 2 at 2.55 and 1 at 2.66 Å), 1 Zr at 2.66 Å and 2 Ti at 2.81 Å", "As3": "4 Pd (3 at 2.52 and 1 at 2.62 Å), 2 Zr at 2.70 Å and 2 Ti at 2.78 Å", "As4": "4 Pd (3 at 2.49 and 1 at 2.77 Å), 3 Ti (1 at 2.66 and 2 at 2.67 Å) and 2 Zr at 2.89 Å"}, "shortest_distances_of_other_pairs_Å": {"Zr–Zr": 3.85}, "lowest_mixture_of_other_formulas": [{"formula": "TiAs", "space_group": "P6_3/mmc", "share_of_atoms": 0.364, "formation_energy_eV_per_atom": -1.06, "structure_is_from": "the Materials Project"}, {"formula": "Zr3Pd4As4", "space_group": "Pm", "share_of_atoms": 0.259, "formation_energy_eV_per_atom": -0.934, "structure_is_from": "OQMD"}, {"formula": "Pd5As2", "space_group": "P6_3", "share_of_atoms": 0.236, "formation_energy_eV_per_atom": -0.376, "structure_is_by_analogy": true}, {"formula": "ZrPd5As", "space_group": "P4/mmm", "share_of_atoms": 0.141, "formation_energy_eV_per_atom": -0.662, "structure_is_from": "Alexandria"}], "energy_above_that_mixture_meV_per_atom": 14}, "notes_on_the_results": {"notes": ["Through its 5 As, Zr shares edges with 2 Zr, 2 Ti and 6 Pd, and corners with 8 Ti and 8 Pd. Through its 5 As, Ti1 shares edges with 2 Zr, 4 Ti and 6 Pd, and corners with 4 Zr and 8 Pd. Through its 5 As, Ti2 shares edges with 4 Ti and 6 Pd, and corners with 4 Zr and 8 Pd. Through its 4 As, each Pd shares edges with 1 to 2 Zr, 3 Ti and 2 Pd, and corners with 0 to 3 Zr, 3 to 5 Ti and 8 Pd (Pd–As–Pd 98 to 129°).", "The formation energy is relative to ω-Zr (lower in r²SCAN than its usual form), ω-Ti (lower in r²SCAN than its usual form), fcc Pd (ferromagnetic in r²SCAN, unlike the real metal; the moments lower that metal by about 10 meV per Pd atom) and black As (not its usual form).", "No lower state came from starting with parallel or opposed spins.", "It has no gap, as the valence and conduction bands overlap, by at least 0.29 eV."]}, "run_times": {"relaxation_and_ground_state": ["The learned potential PET-MAD, first guess at the structure, which DFT may not use (11 atoms): 13 s on 4 vCPUs (AMD EPYC).", "r²SCAN single point, 4 runs (11 atoms): from 17 s (192 k-points, light settings) to 25 s (54 k-points, spin-polarised) on 4 vCPUs (AMD EPYC), summing to 81 s.", "r²SCAN single point, 8 runs: from 11 s (11 atoms, 168 k-points, spin-polarised, light settings) to 40 s (22 atoms, 84 k-points, spin-polarised, light settings) on 16 vCPUs (AMD EPYC), summing to 3.3 min.", "r²SCAN relaxation (11 atoms, 210 k-points, 6 steps): 27 s on 16 vCPUs (AMD EPYC).", "r²SCAN single point with band energies, 3 runs (11 atoms, 240 k-points): from 14 s (bands at 25 k-points) to 62 s (bands at 1,110 k-points) on 16 vCPUs (AMD EPYC), summing to 1.7 min.", "r²SCAN single point with band energies (11 atoms, 240 k-points, bands at 15 k-points): 38 s on 4 vCPUs (AMD EPYC).", "Together these used 95 vCPU-minutes."]}}